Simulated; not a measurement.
{"formula": "Sc2GaAl3", "space_group": "Fmmm", "property": "electric field gradients and quadrupole couplings", "method": {"name": "r²SCAN", "program": "dft", "known_error": "In our tests on 74 crystals, 83 quadrupole couplings of various elements lay typically 10% from the measured ones, and within 25% four times in five, though small ones can be far off."}, "notes": ["The gradients are for atoms at rest. Vzz is the tensor's principal value of largest size. A coupling is the size of eQVzz/h, for the isotope's tabulated quadrupole moment Q (Stone, IAEA, INDC(NDS)-0833, 2021). A site's number counts its element's sites in the structure's order."], "caution": "Some of these results are doubtful; see the notes after them.", "structure": {"cell": {"a": 6.396, "b": 8.822, "c": 15.279}, "sites": [["Sc", "8f", 0.25, 0.25, 0.25], ["Sc", "8g", 0.2489, 0, 0], ["Ga", "8i", 0, 0, 0.167], ["Al", "8i", 0, 0, 0.3324], ["Al", "16m", 0, 0.2484, 0.084]], "relaxed_in": "r²SCAN", "starting_structure": "a calculated one from the Alexandria database"}, "values": {"sites": {"Sc1": {"Vzz_1e21_V_per_m2": -2.96, "asymmetry": 0.11, "isotope": "45Sc", "quadrupole_coupling_size_MHz": 15.8, "highest_NQR_line_MHz": 3.37}, "Sc2": {"Vzz_1e21_V_per_m2": -3.12, "asymmetry": 0.1, "isotope": "45Sc", "quadrupole_coupling_size_MHz": 16.6, "highest_NQR_line_MHz": 3.55}, "Ga": {"Vzz_1e21_V_per_m2": 4.6, "asymmetry": 0.05, "isotope": "69Ga", "quadrupole_coupling_size_MHz": 19.0, "highest_NQR_line_MHz": 9.51}, "Al1": {"Vzz_1e21_V_per_m2": 2.34, "asymmetry": 0.3, "Vzz_axis": "along a", "isotope": "27Al", "quadrupole_coupling_size_MHz": 8.29, "highest_NQR_line_MHz": 2.44}, "Al2": {"Vzz_1e21_V_per_m2": 1.7, "asymmetry": 0.45, "Vzz_axis": "along a", "isotope": "27Al", "quadrupole_coupling_size_MHz": 6.04, "highest_NQR_line_MHz": 1.75}}}, "ground_state": {"method": "r²SCAN", "program": "dft", "energy_above_hull_meV_per_atom": 33, "magnetic_order": "none"}, "notes_on_the_results": {"notes": ["By Löwdin's projections, Al1's p orbital along the axis of Vzz holds 0.73 electrons, and the two across it 0.81 each on average; Al2's p orbital along the axis of Vzz holds 0.78 electrons, and the two across it 0.81 each on average. These counts move charge from anions to cations, so they compare only between sites with like neighbours, and to about 0.03 electron. In our tests an imbalance of under 0.2 electron followed the gradient poorly.", "At Sc1, Sc2 and Ga, a coarser mesh of k-points may change the gradient by up to a quarter, or by 0.04 × 10²¹ V/m² where it is small."]}, "run_times": {"this_property": ["r²SCAN single point with electric field gradients, 2 runs (12 atoms): 7 s (504 k-points) and 10 s (1,024 k-points) on 16 vCPUs (AMD EPYC).", "r²SCAN single point (12 atoms, 504 k-points): 9 s on 16 vCPUs (AMD EPYC).", "Together these used 6.9 vCPU-minutes."]}}